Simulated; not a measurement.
{"fragment": "Mo(CO)3", "formula": "MoC3O3", "face": "Mo₅Si₃(110)", "about": "Part of a network of reactions for the thermal atomic layer deposition of Mo5Si3 on itself. The slab was cut from the crystal at rev-vdW-DF2's lattice (a = 9.661, c = 4.905 Å), and is 6.8 Å thick, with its lowest 39% of atoms held and Si outermost. In rev-vdW-DF2 it had the lowest surface energy of 18 endings of 3 low-index faces that aren't polar, each in its smallest cell, at chemical potentials midway between those of the film's equilibria with its two neighbouring solids. In rev-vdW-DF2's tests of this slab with Cl, CO and an adatom, a finer k-mesh than the energies' moved an energy of adsorption by up to 0.01 eV (0.7%), a wider cell (where the site was the same) by 0.010 eV (0.5%), and more held layers by 0.11 eV (5.8%), where the percentages are of those energies' mean size.", "method": "Plane-wave PAW DFT. rev-vdW-DF2 made the structures and vibrations, from starts that learned potentials proposed, and r²SCAN+rVV10, optB88-vdW and RPBE are single points on those structures. optB88-vdW is close kin to rev-vdW-DF2, so their agreement shows little, and RPBE has no dispersion, so it binds large fragments too weakly. A star marks what is adsorbed. Each fragment is alone in its cell on a clean face, where a film that grows is crowded and rough. Energies are electronic, with no zero-point energy unless they say so. The slab is Mo30Si24, with its lowest 21 atoms held, in a cell of 1.01 nm² by 25 Å, with a dipole correction. Its k-mesh is 2×2 shifted for structures and 3×3 for energies, which are extrapolated from a Gaussian smearing of 0.2 eV. Each energy had a search for lower electronic states. rev-vdW-DF2's also tested for a magnet, and the other methods have spin only where it found one. Free molecules and solids were relaxed in rev-vdW-DF2 too, in cells and meshes of their own, and each method has one cutoff for them and the slab. Atoms count as bonded within 1.22 times the sum of their covalent radii plus 0.1 Å, and hollows of different stacking aren't told apart. Wavenumbers are with the slab held still, so by the reduced mass the stretch of a bond to one of its atoms is too low, by up to about half where that atom is much the lighter.", "search": "The learned potential PET-MAD relaxed 112 starts, which were made by docking it at random sites. It then tried 96 changes to the lowest. Another learned potential relaxed 144 more starts. DFT relaxed 5 of the proposed structures.", "known_errors": ["Against 9 binding energies of H, O and small molecules on Ru, Rh and Ir, derived from measurements, the mean absolute error was 0.33 eV (29% of the mean size) in rev-vdW-DF2, 0.49 (43%) in r²SCAN+rVV10, 0.33 (29%) in optB88-vdW and 0.29 (25%) in RPBE. In rev-vdW-DF2, all of them were too strong. RPBE's error is mostly that of NH₃ and two alkanes, which it binds too weakly or not at all. In rev-vdW-DF2, 7 differences between them of over 0.2 eV (0.61 on average) were 25% off, and 100% had the right sign. So rev-vdW-DF2 missed our pass mark (0.2 eV and 25%, with differences under 50% off and 85% right in sign). Trends between faces are barely tested. No measured case had a halogen, a precursor or a large ligand, or was on Mo or a compound.", "In all 26 whole reactions that were checked against tabulated enthalpies (of metal halides, carbonyls and RuO₄), all four methods put the way from the gaseous precursor to the film too far uphill, by a mean 1.6 to 1.9 eV a molecule (47% to 57% of the mean size). Their spread doesn't show this error, and how it's shared among the steps is unknown.", "A random 75 early fragments were searched again, about three times as hard and from another seed. In rev-vdW-DF2 that found a state over 0.1 eV lower (3% of a mean formation energy) in 6 of them, by at most 0.8 eV. The larger ones among them had had about 50 to 65 starts on PET-MAD, where later ones have 112."], "first_starts_that_became_something_else_on_PET-MAD": {"Mo(CO)2* + CO*": 4, "MoC(CO)2* + O*": 1, "MoOC(CO)* + CO*": 1}, "formation_energy_eV": {"reaction": "Mo(solid) + 3 CH4(g) + 3 H2O(g) → Mo(CO)3* + 9 H2(g)", "rev-vdW-DF2": 4.24, "r²SCAN+rVV10": 4.93, "optB88-vdW": 3.99, "RPBE": 5.3, "range": "1.31 eV, 28% of their mean size (0.94 eV without RPBE)", "signs": "agree"}, "in_rev-vdW-DF2": {"bonded": "Mo to 3 Mo and 3 Si; C to 2 Mo", "bonds_to_the_slab_Å": {"Mo1–Si(s)": [2.5, 2.53, 2.54], "Mo1–Mo(s)": [3.03, 3.06, 3.12], "C6–Mo(s)": [2.08, 2.19]}, "own_bonds_Å": {"Mo1–C2": 2.02, "C2–O3": 1.16, "Mo1–C4": 2.03, "C4–O5": 1.15, "Mo1–C6": 2.43, "Mo1–O7": 2.28, "C6–O7": 1.24}, "bader_charge_e": -0.57, "bader_charges_e": {"Mo1": 0.88, "C2": 0.78, "O3": -1.11, "C4": 0.83, "O5": -1.1, "C6": 0.24, "O7": -1.09}, "work_function_eV": {"clean": 4.92, "with_it": 5.42}, "d_band_centre_of_the_bonded_atoms_when_clean_eV": -0.34, "largest_move_of_a_slab_atom_Å": 0.2, "wavenumbers_cm-1": "35 54 64 88 115 151 159 184 277 289 351 376 390 401 413 436 454 496 1453 1927 1977", "poses_and_their_eV_above_it_on_the_structures_mesh": [["Mo to 3 Mo and 3 Si; C to 2 Mo", 0.0], ["Mo to 3 Mo and 3 Si", 0.06], ["Mo to 3 Mo and 3 Si; C to 2 Mo and 1 Si; O to 1 Mo", 0.1]], "structure_Å": "Mo1 0.00 0.00 0.93; C2 -0.67 1.62 1.93; O3 -1.08 2.49 2.58; C4 -0.53 -1.08 2.56; O5 -0.82 -1.66 3.51; C6 2.40 -0.29 0.67; O7 2.09 0.06 1.82; Mo(s) -0.61 -0.68 -1.97; Si(s) 1.01 1.23 -1.05; Mo(s) -1.71 1.78 -0.98; Mo(s) 1.90 -1.57 -0.88; Si(s) -2.27 -0.65 0.10; Si(s) -0.49 -2.33 0.05; Mo(s) 3.75 0.44 -0.90"}, "run_times": ["a search for a fragment's poses with the learned potential PET-MAD (61 atoms): 684 s on 16 vCPUs (AMD EPYC).", "relaxations with a learned potential, and not DFT (61 atoms): 26 s on one shared H100.", "rev-vdW-DF2 relaxation of a slab, 6 runs (54 to 61 atoms): 20 to 405 s each on 16 vCPUs (AMD EPYC, Intel Xeon).", "rev-vdW-DF2 single point on a slab, with a search for lower electronic states, 4 runs (54 to 61 atoms): 17 to 226 s each on 16 vCPUs (AMD EPYC, Intel Xeon).", "r²SCAN+rVV10 single point on a slab, with a search for lower electronic states, 2 runs (54 to 61 atoms): 51 to 83 s each on 16 vCPUs (AMD EPYC).", "optB88-vdW single point on a slab, with a search for lower electronic states, 2 runs (54 to 61 atoms): 41 to 65 s each on 16 vCPUs (Intel Xeon).", "RPBE single point on a slab, with a search for lower electronic states, 2 runs (54 to 61 atoms): 32 to 41 s each on 16 vCPUs (AMD EPYC, Intel Xeon).", "rev-vdW-DF2 force constants of an adsorbate by finite differences in the DFT code, 2 runs (61 atoms): 222 to 471 s each on 16 vCPUs (AMD EPYC, Intel Xeon)."]}